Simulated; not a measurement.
{"formula": "BaNi2P4", "space_group": "Fddd", "property": "relaxed structure and formation energy", "method": {"name": "r²SCAN", "program": "dft", "known_error": "On compounds other than oxides and halides in our tests, it missed measured formation enthalpies by 0.06 eV per atom and volumes by 1.6% on average. Its competing phases and elements may have used any of our builds. Put on one zero, their energies agreed within 0.13 meV per atom in nine of ten, but about one magnetic run in fifty ended in another state."}, "notes": ["A learned potential took the relaxation's first steps, and DFT finished it. No distortion of lower symmetry was looked for, except any that an order of spins or orbitals brings, so the crystal may be unstable against one.", "The hull is built from a list of measured and predicted phases of these elements, in the same method. Most of those were relaxed by a learned potential and then loosely by DFT, which in a few left the potential's cell as it was.", "In our tests the cohesive energies of 22 transition metals missed by 0.4 eV per atom on average, and a compound carries its elements' errors in proportion.", "The states at the Fermi level are averaged over about 0.1 eV.", "The formation energy is relative to bcc Ba, ferromagnetic fcc Ni and black P (measured enthalpies usually start from red P or else from white P, which lies higher)."], "structure": {"origin_choice": 2, "cell": {"a": 5.278, "b": 9.801, "c": 18.818}, "sites": [["Ba", "8a", 0.125, 0.125, 0.125], ["Ni", "16g", 0.125, 0.125, 0.5053], ["P", "32h", 0.0658, 0.3179, 0.5669]], "relaxed_in": "r²SCAN", "before_relaxation": {"source": "a guess, made by putting other elements into another crystal's structure, and relaxing or resizing it with learned potentials", "space_group": "Fddd", "origin_choice": 2, "cell": {"a": 5.272, "b": 9.806, "c": 18.728}, "sites": [["Ba", "8a", 0.125, 0.125, 0.125], ["Ni", "16g", 0.125, 0.125, 0.5053], ["P", "32h", 0.0656, 0.3178, 0.5669]]}}, "values": {"formation_energy_eV_per_atom": -0.734, "energy_above_hull_meV_per_atom": 25, "cohesive_energy_eV_per_atom": 4.29, "band_gap_eV": 0.0, "states_at_fermi_level_per_eV_per_atom": 0.37, "unenhanced_sommerfeld_coefficient_mJ_per_K2_per_mol_of_atoms": 0.86, "density_g_per_cm3": 5.17, "volume_Å3_per_atom": 17.38, "magnetic_order": "none", "dimensions_of_bonding": 3, "is_polar": false, "nearest_neighbours_Å": {"Ni–P": 2.2, "Ba–P": 3.19}, "neighbours": {"Ba": "16 P (8 at 3.19 to 3.22 and 8 at 3.67 to 3.79 Å) and 8 Ni (4 at 3.47 and 4 at 3.71 Å)", "Ni": "4 P (2 at 2.20 and 2 at 2.24 Å) [NiP₄ tetrahedron, angles 102 to 118°]", "P": "2 Ni at 2.20 and 2.24 Å, 2 P at 2.28 and 2.30 Å and 4 Ba (2 at 3.19 to 3.22 and 2 at 3.67 to 3.79 Å)"}, "shortest_distances_of_other_pairs_Å": {"Ni–Ni": 2.79}, "lowest_mixture_of_other_formulas": [{"formula": "BaNi2P3", "space_group": "Cmcm", "share_of_atoms": 0.643, "formation_energy_eV_per_atom": -0.827, "structure_is_from": "Alexandria"}, {"formula": "NiP2", "space_group": "Pnnm", "share_of_atoms": 0.214, "formation_energy_eV_per_atom": -0.436, "structure_is_by_analogy": true}, {"formula": "BaP3", "space_group": "C2/m", "share_of_atoms": 0.143, "formation_energy_eV_per_atom": -0.837, "structure_is_from": "the Materials Project"}], "energy_above_that_mixture_meV_per_atom": 11}, "notes_on_the_results": {"notes": ["Through its 16 P, Ba shares faces with 10 Ba and 8 Ni, edges with 4 Ba, and corners with 8 Ni. Through its 4 P, Ni shares faces with 4 Ba, edges with 2 Ni, and corners with 4 Ba.", "The crystal lies 25 meV per atom above another structure of this formula, one from the Materials Project in space group Immm. That structure has a formation energy of −0.759 eV per atom and 17.6 Å³ per atom, and is listed with 7 atoms in its primitive cell. On its own mesh of k-points, that structure's gap is zero in r²SCAN. The Materials Project or the COD lists a sample in that space group.", "The NiP₂ in the mixture lies 20 meV per atom below a measured form, which is in space group C2/c (COD 1526196).", "The relaxed crystal is itself among the listed phases, one built by analogy with a form of SrNi₂P₄.", "No lower state came from starting with parallel or opposed spins."]}, "run_times": {"relaxation_and_ground_state": ["The learned potential PET-OMat, first guess at the structure, which DFT may not use (14 atoms): 15 s on 4 vCPUs (Intel Xeon).", "r²SCAN single point, 2 runs (14 atoms): 23 s (160 k-points, light settings) and 31 s (48 k-points, spin-polarised) on 4 vCPUs (Intel Xeon).", "r²SCAN single point, 9 runs: from 11 s to 38 s (both of those: 28 atoms, 80 k-points, spin-polarised, light settings) on 16 vCPUs, summing to 3.0 min.", "r²SCAN relaxation (14 atoms, 160 k-points, 6 steps): 8 s on 16 vCPUs (AMD EPYC).", "r²SCAN single point with band energies (14 atoms, 240 k-points, bands at 200 k-points): 34 s on 16 vCPUs (Intel Xeon).", "Together these used 64 vCPU-minutes."]}}